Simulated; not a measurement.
{"formula": "CuAlS2", "space_group": "I-42d", "property": "the elastic constants, and the bulk, shear and Young's moduli", "method": {"name": "small strains, starting from the crystal as relaxed in LDA", "program": "our DFT code", "run_in": "LDA", "as_run": ["Our DFT code strained the relaxed crystal, in LDA."], "in_general": "The cell is strained slightly along each independent direction, its atoms are relaxed, and the elastic constants are read from the stresses, in the ground state's own method and magnetic order. The moduli are Hill's means for a dense polycrystal at 0 K. They say how a perfect crystal gives at first, and nothing of when it yields or breaks. Our DFT code, VASP or ABINIT gives the forces and stresses, and our own scripts fit the constants to them. Outside our DFT code they also relax the atoms, and they correct VASP's stress for its cutoff."}, "notes": ["Our DFT code strained the relaxed crystal, in LDA."], "structure": {"cell": {"a": 5.202, "c": 10.381}, "sites": [["Cu", "4a", 0, 0, 0], ["Al", "4b", 0, 0, 0.5], ["S", "8d", 0.2498, 0.25, 0.125]], "relaxed_in": "LDA", "starting_structure": "a measured one from the Crystallography Open Database"}, "values": {"bulk_modulus_in_GPa": 99, "shear_modulus_in_GPa": 39, "Young's_modulus_in_GPa": 103}, "notes_on_the_results": {"notes": ["Elastic constants in GPa (atoms relaxed under strains of about 1%, x along a and y in the plane of a and b): C₁₁ = 130, C₁₂ = 80.5, C₁₃ = 83.6, C₃₃ = 133, C₄₄ = 53.2, C₆₆ = 52.3.", "A polycrystal, by Hill's mean: bulk modulus 98.6 GPa, shear modulus 38.6 GPa, Young's modulus 103 GPa, Poisson's ratio 0.33."]}, "run_times": {"this_calculation": ["Our DFT code, LDA relaxation in a fixed cell for the elastic constants, 4 runs (8 atoms, 147 k-points, 5 steps): 15 to 41 s each on 4 vCPUs, summing to 92 s."]}}